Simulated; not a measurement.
{"formula": "Ni2PdAs", "space_group": "Cmcm", "property": "electric field gradients and quadrupole couplings", "method": {"name": "r²SCAN", "program": "our DFT code", "known_error": "In our tests on 74 crystals, 83 quadrupole couplings of various elements lay typically 10% from the measured ones, and within 25% four times in five, though small ones can be far off."}, "notes": ["The gradients are for atoms at rest. Vzz is the tensor's principal value of largest size. A coupling is the size of eQVzz/h, for the isotope's tabulated quadrupole moment Q (Stone, IAEA, INDC(NDS)-0833, 2021).", "The gradient at Ni is less sure than the known error says. In our repeats of gradients over 0.3 × 10²¹ V/m² that passed our other checks, our DFT code's and VASP's sizes differed by over a quarter at 17 of 48 sites of Ni and 12 of 44 of Ir, against 4% of all others."], "caution": "Some of these results are doubtful; see the notes after them.", "structure": {"cell": {"a": 3.592, "b": 8.679, "c": 6.621}, "sites": [["Ni", "8f", 0, 0.1396, 0.0529], ["Pd", "4c", 0, 0.4441, 0.25], ["As", "4c", 0, 0.7291, 0.25]], "relaxed_in": "r²SCAN", "starting_structure": "a calculated one from the Alexandria database"}, "values": {"sites": {"Ni": {"Vzz_1e21_V_per_m2": -2.46, "asymmetry": 0.14, "isotope": "61Ni", "quadrupole_coupling_size_MHz": 9.62, "highest_NQR_line_MHz": 4.83}, "Pd": {"Vzz_1e21_V_per_m2": null}, "As": {"Vzz_1e21_V_per_m2": -5.02, "asymmetry": 0.86, "Vzz_axis": "along c", "isotope": "75As", "quadrupole_coupling_size_MHz": 37.8, "highest_NQR_line_MHz": 21.1}}}, "ground_state": {"method": "r²SCAN", "program": "our DFT code", "energy_above_hull_meV_per_atom": 23, "magnetic_order": "none"}, "notes_on_the_results": {"notes": ["In 10²¹ V/m², Vzz comes out as −3.82 (asymmetry 0.94) at Pd. That isn't given as a value, since it's what is left of large parts that cancel, on which our codes have disagreed.", "By Löwdin's projections, As's p orbital along the axis of Vzz holds 1.29 electrons, and the two across it 1.25 each on average. These counts move charge from anions to cations, so they compare only between sites with like neighbours, and to about 0.03 electron. In our tests an imbalance of under 0.2 electron followed the gradient poorly.", "At Ni, a coarser mesh of k-points may change the gradient by up to a quarter, or by 0.04 × 10²¹ V/m² where it is small.", "Where the asymmetry is near 1, Vzz's sign and axis say little."]}, "run_times": {"this_property": ["Our DFT code, r²SCAN single point with electric field gradients, 2 runs (8 atoms): 15 s (1,920 k-points) and 26 s (4,224 k-points) on 16 vCPUs (AMD EPYC).", "Our DFT code, r²SCAN single point (8 atoms, 800 k-points): 37 s on 4 vCPUs (AMD EPYC).", "Together these used 13 vCPU-minutes."]}}